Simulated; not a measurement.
{"formula": "CuRh2O4", "space_group": "I4_1/amd", "property": "shifts of the vibrations at Γ with pressure", "method": {"name": "harmonic modes at Γ, from force constants by displacements in r²SCAN, in cells with 2% less and more volume, with the shape and atoms relaxed, in the same magnetic order", "program": "The DFT code, with our own scripts for the modes and their slopes", "known_error": "In our only test on a metal, Sb, the slope was nearly twice the measured one, while in 14 insulators without moments, half of 62 measured slopes, all under 10 cm⁻¹ per GPa, were met within 0.4."}, "notes": ["A Grüneisen parameter is −d ln ν/d ln V, and a slope is that times the frequency over the bulk modulus, both at zero pressure and 0 K.", "In our tests, two codes' Grüneisen parameters differed by up to 0.15 for lines above 170 cm⁻¹, and mostly by up to 0.4 for those from 90 to 150, and none under 90 was compared. For a line near 90 cm⁻¹ that pressure softens fast, they were −5.9 and −4.4.", "In our tests on 20 non-magnetic metals in r²SCAN, 1.5 times the k-points along each axis changed the highest line's Grüneisen parameter by 3% or less in 18, and by 10 and 14% in the other two.", "The k-points can move a metal's low modes far: in our tests a denser mesh raised one by half in one metal, and made a large imaginary one real in another.", "The remaining notes are on the crystal's structure and ground state.", "A real form can lie above another if it is made at high pressure or temperature. DFT can also misrank two forms, as r²SCAN puts rutile above anatase, and hcp Co above bcc.", "r²SCAN binds monovalent Cu in oxides too weakly against divalent Cu and the metal, by about 0.1 eV for each Cu atom in our test against measurement. So it makes Cu₂O unstable against CuO and Cu, though the real one is stable.", "Without a U, r²SCAN can turn an insulating oxide or halide with moments into a metal.", "r²SCAN can give a metal moments that are too large, or that the real one lacks, and can choose the wrong order."], "caution": "Some of these results are doubtful; see the notes after them.", "structure": {"origin_choice": 2, "cell": {"a": 6.155, "c": 8.045}, "sites": [["Cu", "4a", 0, 0.75, 0.125], ["Rh", "8d", 0, 0, 0.5], ["O", "16h", 0, 0.0326, 0.2473]], "relaxed_in": "r²SCAN", "starting_structure": "a calculated one from the Materials Project"}, "values": {"highest_mode_slope_cm-1_per_GPa": 5.5, "highest_mode_gruneisen_parameter": 1.57, "least_gruneisen_parameter_of_modes_from_50_cm-1": -0.12, "modes": [{"frequency_cm-1": 89, "symmetry": "B1g", "allowed_in": "Raman", "gruneisen_parameter": 3.6, "slope_cm-1_per_GPa": 2.0, "kinetic_energy_and_motion": "Cu 100%"}, {"frequency_cm-1": 97, "symmetry": "A2u", "allowed_in": "infrared", "gruneisen_parameter": 3.3, "slope_cm-1_per_GPa": 2.0, "kinetic_energy_and_motion": "Cu 78%, Rh 15%"}, {"frequency_cm-1": 154, "symmetry": "Eu", "allowed_in": "infrared", "gruneisen_parameter": 3.9, "slope_cm-1_per_GPa": 3.7, "kinetic_energy_and_motion": "Cu 64%, Rh 30%"}, {"frequency_cm-1": 157, "symmetry": "Eg", "allowed_in": "Raman", "gruneisen_parameter": 3.6, "slope_cm-1_per_GPa": 3.5, "kinetic_energy_and_motion": "Cu 97%"}, {"frequency_cm-1": 175, "symmetry": "Eu", "allowed_in": "infrared", "gruneisen_parameter": 0.13, "slope_cm-1_per_GPa": 0.1, "kinetic_energy_and_motion": "Rh 88%"}, {"frequency_cm-1": 177, "symmetry": "B1u", "allowed_in": "neither Raman nor infrared", "gruneisen_parameter": -0.12, "slope_cm-1_per_GPa": -0.1, "kinetic_energy_and_motion": "Rh 87%"}, {"frequency_cm-1": 256, "symmetry": "B2u", "allowed_in": "neither Raman nor infrared", "gruneisen_parameter": 1.15, "slope_cm-1_per_GPa": 1.8, "kinetic_energy_and_motion": "Rh 96%"}, {"frequency_cm-1": 260, "symmetry": "A1u", "allowed_in": "neither Raman nor infrared", "gruneisen_parameter": 2.06, "slope_cm-1_per_GPa": 3.3, "kinetic_energy_and_motion": "Rh 94%"}, {"frequency_cm-1": 268, "symmetry": "Eu", "allowed_in": "infrared", "gruneisen_parameter": 1.99, "slope_cm-1_per_GPa": 3.3, "kinetic_energy_and_motion": "Rh 73%, Cu 16%"}, {"frequency_cm-1": 278, "symmetry": "A2u", "allowed_in": "infrared", "gruneisen_parameter": 2.06, "slope_cm-1_per_GPa": 3.5, "kinetic_energy_and_motion": "Rh 88%"}, {"frequency_cm-1": 362, "symmetry": "B2u", "allowed_in": "neither Raman nor infrared", "gruneisen_parameter": 1.93, "slope_cm-1_per_GPa": 4.3, "kinetic_energy_and_motion": "Rh 92%"}, {"frequency_cm-1": 429, "symmetry": "B1g", "allowed_in": "Raman", "gruneisen_parameter": 2.03, "slope_cm-1_per_GPa": 5.3, "kinetic_energy_and_motion": "O 100%; stretches Rh–O"}, {"frequency_cm-1": 450, "symmetry": "B2u", "allowed_in": "neither Raman nor infrared", "gruneisen_parameter": 1.87, "slope_cm-1_per_GPa": 5.2, "kinetic_energy_and_motion": "O 91%; stretches Rh–O"}, {"frequency_cm-1": 464, "symmetry": "A1g", "allowed_in": "Raman", "gruneisen_parameter": 1.59, "slope_cm-1_per_GPa": 4.5, "kinetic_energy_and_motion": "O 100%; stretches Rh–O"}, {"frequency_cm-1": 464, "symmetry": "B1u", "allowed_in": "neither Raman nor infrared", "gruneisen_parameter": 0.94, "slope_cm-1_per_GPa": 2.7, "kinetic_energy_and_motion": "O 87%; stretches Rh–O"}, {"frequency_cm-1": 466, "symmetry": "Eg", "allowed_in": "Raman", "gruneisen_parameter": 0.98, "slope_cm-1_per_GPa": 2.8, "kinetic_energy_and_motion": "O 100%; stretches Rh–O"}, {"frequency_cm-1": 468, "symmetry": "A1u", "allowed_in": "neither Raman nor infrared", "gruneisen_parameter": 1.62, "slope_cm-1_per_GPa": 4.7, "kinetic_energy_and_motion": "O 94%; stretches Rh–O"}, {"frequency_cm-1": 471, "symmetry": "Eu", "allowed_in": "infrared", "gruneisen_parameter": 0.86, "slope_cm-1_per_GPa": 2.5, "kinetic_energy_and_motion": "O 88%; stretches Rh–O"}, {"frequency_cm-1": 476, "symmetry": "A2g", "allowed_in": "neither Raman nor infrared", "gruneisen_parameter": 1.24, "slope_cm-1_per_GPa": 3.6, "kinetic_energy_and_motion": "O 100%; stretches Rh–O"}, {"frequency_cm-1": 477, "symmetry": "Eg", "allowed_in": "Raman", "gruneisen_parameter": 2.27, "slope_cm-1_per_GPa": 6.6, "kinetic_energy_and_motion": "O 97%; stretches Rh–O and Cu–O"}, {"frequency_cm-1": 481, "symmetry": "B2g", "allowed_in": "Raman", "gruneisen_parameter": 1.4, "slope_cm-1_per_GPa": 4.1, "kinetic_energy_and_motion": "O 100%; stretches Rh–O"}, {"frequency_cm-1": 483, "symmetry": "A2u", "allowed_in": "infrared", "gruneisen_parameter": 1.1, "slope_cm-1_per_GPa": 3.2, "kinetic_energy_and_motion": "O 75%, Rh 25%; stretches Rh–O"}, {"frequency_cm-1": 517, "symmetry": "Eg", "allowed_in": "Raman", "gruneisen_parameter": 1.71, "slope_cm-1_per_GPa": 5.4, "kinetic_energy_and_motion": "O 100%; stretches Rh–O"}, {"frequency_cm-1": 526, "symmetry": "Eu", "allowed_in": "infrared", "gruneisen_parameter": 1.54, "slope_cm-1_per_GPa": 5.0, "kinetic_energy_and_motion": "O 78%, Rh 22%; stretches Rh–O"}, {"frequency_cm-1": 537, "symmetry": "B1g", "allowed_in": "Raman", "gruneisen_parameter": 1.84, "slope_cm-1_per_GPa": 6.0, "kinetic_energy_and_motion": "O 100%; stretches Rh–O"}, {"frequency_cm-1": 563, "symmetry": "Eu", "allowed_in": "infrared", "gruneisen_parameter": 1.58, "slope_cm-1_per_GPa": 5.5, "kinetic_energy_and_motion": "O 87%; stretches Rh–O and Cu–O"}, {"frequency_cm-1": 564, "symmetry": "A2u", "allowed_in": "infrared", "gruneisen_parameter": 1.66, "slope_cm-1_per_GPa": 5.7, "kinetic_energy_and_motion": "O 91%; stretches Rh–O"}, {"frequency_cm-1": 564, "symmetry": "B2u", "allowed_in": "neither Raman nor infrared", "gruneisen_parameter": 1.91, "slope_cm-1_per_GPa": 6.6, "kinetic_energy_and_motion": "O 97%; stretches Rh–O and Cu–O"}, {"frequency_cm-1": 568, "symmetry": "A1g", "allowed_in": "Raman", "gruneisen_parameter": 1.57, "slope_cm-1_per_GPa": 5.5, "kinetic_energy_and_motion": "O 100%; stretches Cu–O and Rh–O"}], "bulk_modulus_GPa": 163, "percent_change_of_axes_for_1_percent_of_volume": {"a": 0.1, "c": 0.8}}, "ground_state": {"method": "r²SCAN", "program": "dft", "energy_above_hull_meV_per_atom": 19, "magnetic_order": "ferromagnetic"}, "notes_on_the_results": {"notes": ["If it's really a metal, free electrons largely hide the infrared lines.", "A separate calculation of its harmonic spectrum, by frozen waves, found no imaginary mode at its own wavevectors.", "The remaining notes are on the crystal's structure and ground state.", "The crystal's relaxation began in space group Fd-3m with 14 atoms in the primitive cell, and didn't keep that symmetry.", "The crystal lies 19 meV per atom above another structure of this formula, one built by analogy with a form of NaRh₂O₄, in space group Pnma."]}, "run_times": {"this_property": ["r²SCAN relaxation in a fixed cell, 7 runs (14 atoms, 600 k-points, spin-polarised): from 13 s (1 step) to 28 s (4 steps) on 16 vCPUs (AMD EPYC), summing to 2.5 min.", "r²SCAN finite-difference Γ-point phonons with their ground state, 3 runs (14 atoms, 600 k-points, spin-polarised): 18 to 21 min each on 16 vCPUs (Intel Xeon), summing to 60 min.", "Together these used 17 vCPU-hours."]}}